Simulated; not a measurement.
{"formula": "IrAl6Si2", "space_group": "P-62m", "property": "orbital make-up of the electronic states", "method": {"name": "r²SCAN, with Löwdin's projections of the states", "program": "our DFT code", "known_error": "In our tests on 61 crystals, our DFT code and VASP agreed within 0.05 eV on a centre and 1 point on a share nine times in ten, but another choice of orbitals often changes a share by 10 to 60% of itself, and typically moves a centre by 0.1 eV, or by 0.3 for an early metal's d and 0.7 for a metal's p."}, "notes": ["Our DFT code projects the states on free atoms' orbitals, made orthogonal by Löwdin's method, and our own script averages over energy, so counts and shares are approximate.", "A shell's centre is the mean energy of the middle 80% of its filled states, over all its element's atoms, and its marks are the means around their 10% and 90% points. Its count includes its share of the bonds, so a formally empty shell has one too.", "Energies are from the Fermi level, and states are counted down to −12 eV, or −17 for Al 3p and Si 3p. A shell may have gaps between its marks, so its centre is a mean and needn't be a level. Weight in a distant band can pull a mark far out, and the centre too.", "Densities of states are of both spins, and are converged to about 5%, except beside narrow peaks and in dips. Those at the Fermi level are averaged over about 0.1 eV, so beside a steep edge they take in its tail.", "The rest of the states lies in shells that aren't named, such as most elements' outer s, or in no orbital, as between the atoms. Most metals' empty p shells aren't projected on, so their neighbours' counts and shares take in part of that weight.", "These states are calculated without spin–orbit coupling, which would split Ir 5d."], "values": {"filled_shells": {"Ir 5d": {"electrons_per_atom": 8.2, "centre_eV": -3.92, "lower_mark_eV": -5.8, "upper_mark_eV": -1.9}, "Al 3p": {"electrons_per_atom": 1.9, "centre_eV": -4.95, "lower_mark_eV": -10.0, "upper_mark_eV": -1.1}, "Si 3p": {"electrons_per_atom": 3.1, "centre_eV": -3.81, "lower_mark_eV": -7.8, "upper_mark_eV": -1.1}}, "states_at_the_fermi_level_per_eV_per_atom": 0.17, "mean_states_per_eV_per_atom_in_ranges_from_the_fermi_level": {"−1.5 to 0 eV": 0.31, "−0.3 to 0 eV": 0.18, "0 to 0.3 eV": 0.2, "0 to 1.5 eV": 0.32}, "shares_at_the_fermi_level_percent": {"Al 3p": 43, "Si 3p": 17, "Ir 5d": 7, "the rest": 33}, "states_at_the_fermi_level_per_eV_per_atom_of_its_element": {"Ir 5d": 0.11, "Al 3p": 0.11, "Si 3p": 0.13}}, "structure": {"cell": {"a": 6.659, "c": 3.735}, "sites": [["Ir", "1a", 0, 0, 0], ["Al", "3f", 0.3839, 0, 0], ["Al", "3g", 0.7428, 0, 0.5], ["Si", "2d", "1/3", "2/3", 0.5]], "relaxed_in": "r²SCAN", "starting_structure": "a calculated one from the Alexandria database"}, "ground_state": {"method": "r²SCAN", "program": "our DFT code", "energy_above_hull_meV_per_atom": 70, "magnetic_order": "none"}, "notes_on_the_results": {"notes": ["Within 1.5 eV of the Fermi level the density of states, per eV and atom and averaged over about 0.1 eV, is highest (0.49) at +1.30 eV. Within 1.5 eV of the Fermi level it is lowest (0.17) at −0.05 eV."]}, "run_times": {"this_property": ["Our DFT code, r²SCAN single point with density of states (9 atoms, 360 k-points, 2,592-point k-mesh for the density of states): 15 s on 16 vCPUs (AMD EPYC)."]}}